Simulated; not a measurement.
{"formula": "RbAu3Se2", "space_group": "P-3m1", "property": "infrared spectrum", "method": {"name": "r²SCAN+rVV10, from the harmonic vibrations at Γ and the Born charges, with the response to a field in r²SCAN", "program": "dft", "known_error": "In our tests of r²SCAN on 200 measured infrared and Raman lines of 41 crystals, half of the frequencies were within 1.6% and nine in ten within 7%, soft ones worst, but no intensity was compared with a measurement."}, "notes": ["Only a few kinds of bond are examined in naming a mode's motion, so it may also stretch others.", "The lines are at their harmonic, transverse frequencies. Stability away from Γ wasn't calculated. Intensities are areas, averaged over directions and for a mole of the formula as it's written. A relative one has the largest as 100, and is null where symmetry forbids the line. Brackets give the direction of the field that is absorbed. Only the main shares of the kinetic energy are given.", "The values leave out spin–orbit coupling.", "The remaining notes are on the crystal's structure and ground state.", "The gap in r²SCAN+rVV10 is typically 20 to 30% too narrow, by our tests.", "With spin–orbit coupling a gap in r²SCAN+rVV10 is usually too narrow, so it needn't be nearer the real one than the gap without."], "values": {"infrared_active_lines": 7, "strongest_line_cm-1": 199, "its_intensity_km_per_mol": 99.6, "total_intensity_km_per_mol": 202, "highest_polar_longitudinal_frequency_cm-1": 248, "lines": [{"frequency_cm-1": 41, "symmetry": "A1u", "relative_intensity": null, "raman_active": false, "kinetic_energy": "Au 100%"}, {"frequency_cm-1": 42, "symmetry": "A2u (∥ c)", "relative_intensity": 22, "raman_active": false, "kinetic_energy": "Rb 90%"}, {"frequency_cm-1": 47, "symmetry": "Eu (⊥ c)", "relative_intensity": 0, "raman_active": false, "kinetic_energy": "Au 99%"}, {"frequency_cm-1": 59, "symmetry": "Eu (⊥ c)", "relative_intensity": 18, "raman_active": false, "kinetic_energy": "Au 52%, Rb 39%"}, {"frequency_cm-1": 74, "symmetry": "Eu (⊥ c)", "relative_intensity": 27, "raman_active": false, "kinetic_energy": "Rb 50%, Au 33%, Se 18%"}, {"frequency_cm-1": 75, "symmetry": "A2u (∥ c)", "relative_intensity": 3, "raman_active": false, "kinetic_energy": "Au 78%, Se 22%"}, {"frequency_cm-1": 160, "symmetry": "Eg", "relative_intensity": null, "raman_active": true, "kinetic_energy": "Se 100%", "motion": "stretches Au–Se"}, {"frequency_cm-1": 199, "symmetry": "Eu (⊥ c)", "relative_intensity": 100, "raman_active": false, "kinetic_energy": "Se 54%, Au 46%", "motion": "stretches Au–Se"}, {"frequency_cm-1": 215, "symmetry": "A1g", "relative_intensity": null, "raman_active": true, "kinetic_energy": "Se 100%", "motion": "stretches Au–Se"}, {"frequency_cm-1": 245, "symmetry": "A2u (∥ c)", "relative_intensity": 31, "raman_active": false, "kinetic_energy": "Se 56%, Au 44%", "motion": "stretches Au–Se"}]}, "structure": {"cell": {"a": 6.076, "c": 5.223}, "sites": [["Rb", "1a", 0, 0, 0], ["Au", "3f", 0.5, 0, 0.5], ["Se", "2d", "1/3", "2/3", 0.1691]], "relaxed_in": "r²SCAN+rVV10", "starting_structure": "a measured one from the Crystallography Open Database"}, "ground_state": {"method": "r²SCAN+rVV10", "program": "dft", "energy_above_hull_meV_per_atom": 24, "magnetic_order": "none"}, "notes_on_the_results": {"notes": ["By symmetry, the optical modes are A1g + Eg, seen in Raman spectra alone; 3A2u + 4Eu, seen in infrared spectra alone; and A1u, seen in neither.", "The Born charges, as means over directions and each element's atoms, are 1.40 for Rb, 0.31 for Au and −1.17 for Se. A line's dipole needn't follow from the mean Born charges, since their principal values run from −0.39 to 1.41 for Au."]}, "run_times": {"this_property": ["r²SCAN+rVV10 finite-difference Γ-point phonons with their ground state (6 atoms, 5×5×5 k-mesh): 83 s on 4 vCPUs (Intel Xeon 6975P-C).", "r²SCAN DFPT permittivity and Born charges with their ground state (6 atoms, 5×5×5 k-mesh, 252-point k-mesh for the density and further k-points of its own for the field's response): 32 s on 16 vCPUs (AMD EPYC).", "Together these used 14 vCPU-minutes."]}}